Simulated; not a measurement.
{"formula": "HgZr2I4", "space_group": "C2/m", "property": "orbital make-up of the electronic states", "method": {"name": "r²SCAN+rVV10, with Löwdin's projections of the states", "program": "our DFT code", "known_error": "In our tests on 61 crystals, our DFT code and VASP agreed within 0.05 eV on a centre and 1 point on a share nine times in ten, but another choice of orbitals often changes a share by 10 to 60% of itself, and typically moves a centre by 0.1 eV, or by 0.3 for an early metal's d and 0.7 for a metal's p."}, "notes": ["Our DFT code projects the states on free atoms' orbitals, made orthogonal by Löwdin's method, and our own script averages over energy, so counts and shares are approximate.", "A shell's centre is the mean energy of the middle 80% of its filled states, over all its element's atoms, and its marks are the means around their 10% and 90% points. Its count includes its share of the bonds, so a formally empty shell has one too.", "Energies are from the valence-band top, and states are counted down to −17 eV. A shell may have gaps between its marks, so its centre is a mean and needn't be a level. Weight in a distant band can pull a mark far out, and the centre too.", "The shares of the highest filled and the lowest empty state are means over any states that are degenerate with them. Those within 0.3 eV can differ, since a flatter band nearby can outweigh that state.", "The rest of the states lies in shells that aren't named, such as most elements' outer s, or in no orbital, as between the atoms. Most metals' empty p shells aren't projected on, so their neighbours' counts and shares take in part of that weight.", "These states are calculated without spin–orbit coupling, which would split Hg 5d and I 5p."], "caution": "The crystal's structure or ground state is in some doubt; see the notes after the results.", "values": {"filled_shells": {"Hg 5d": {"electrons_per_atom": 10.0, "centre_eV": -6.07, "lower_mark_eV": -6.2, "upper_mark_eV": -5.8}, "Zr 4d": {"electrons_per_atom": 3.2, "centre_eV": -2.15, "lower_mark_eV": -7.0, "upper_mark_eV": -0.3}, "I 5p": {"electrons_per_atom": 5.2, "centre_eV": -4.1, "lower_mark_eV": -5.6, "upper_mark_eV": -2.6}}, "shares_within_0.3_eV_of_the_valence_band_top_percent": {"Zr 4d": 76, "I 5p": 15, "the rest": 9}, "shares_within_0.3_eV_of_the_conduction_band_bottom_percent": {"Zr 4d": 87, "I 5p": 9, "the rest": 4}, "shares_of_the_highest_filled_state_percent": {"Zr 4d": 70, "I 5p": 18, "the rest": 12}, "shares_of_the_lowest_empty_state_percent": {"Zr 4d": 91, "I 5p": 5, "the rest": 3}}, "structure": {"cell": {"a": 19.229, "b": 3.74, "c": 6.851, "beta": 91.06}, "sites": [["Hg", "2a", 0, 0, 0], ["Zr", "4i", 0.2532, 0, 0.3136], ["I", "4i", 0.1344, 0, 0.5725], ["I", "4i", 0.334, 0, 0.9247]], "relaxed_in": "r²SCAN+rVV10", "starting_structure": "a calculated one from the Alexandria database"}, "ground_state": {"method": "r²SCAN+rVV10", "program": "our DFT code", "energy_above_hull_meV_per_atom": 75, "magnetic_order": "none"}, "notes_on_the_results": {"notes": ["The remaining notes are on the crystal's structure and ground state.", "The crystal's relaxation moved far from the starting structure.", "The crystal's strongest bonds, judged by their lengths, formed layers before its relaxation, and now form a three-dimensional network.", "In r²SCAN+rVV10, a gap as narrow as this crystal's is often half the real one, or less."]}, "run_times": {"this_property": ["Our DFT code, r²SCAN+rVV10 single point with density of states (7 atoms, 320 k-points, 1,800-point k-mesh for the density of states): 49 s on 16 vCPUs (Intel Xeon)."]}}